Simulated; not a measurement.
{"formula": "FeIr5In4", "space_group": "P4/mmm", "property": "Bader charges", "method": {"name": "r²SCAN, with Bader's analysis of the density", "program": "our DFT code", "known_error": "In our tests on over 100 crystals, our DFT code's and VASP's mean charges of an element differed by 0.01 e in the median, and by about 0.3 e at most, in perchlorates, where our DFT code's match a calculation with all the electrons."}, "notes": ["Sites are numbered by element in the order of the structure's list, and are given only where an element's atoms differ by 0.05 e or more.", "A Bader charge is not an oxidation state: in a salt it's usually smaller, and in an alloy it also counts how the atoms share the space.", "Our own script averages the atoms' charges, and gives any maximum of the density on a bond between two like atoms of a non-metal or metalloid to those atoms.", "Electrons between the atoms, as in an electride, count as an atom's unless the density has a maximum there.", "The values leave out spin–orbit coupling.", "The remaining notes are on the crystal's structure and ground state.", "r²SCAN puts the magnetic metals Cr, Fe and Co too low in energy beside many of their compounds, so one that has been made can seem unstable, most of all where that element is among its competing phases.", "r²SCAN can give a metal moments that are too large, or that the real one lacks, and can choose the wrong order."], "caution": "The crystal's structure or ground state is in some doubt; see the notes after the results.", "structure": {"cell": {"a": 3.051, "c": 17.336}, "sites": [["Fe", "1a", 0, 0, 0], ["Ir", "1d", 0.5, 0.5, 0.5], ["Ir", "2h", 0.5, 0.5, 0.0839], ["Ir", "2h", 0.5, 0.5, 0.2928], ["In", "2g", 0, 0, 0.1901], ["In", "2g", 0, 0, 0.3966]], "relaxed_in": "r²SCAN", "starting_structure": "a guess, made by putting other elements into a known structure and scaling its cell"}, "values": {"mean_charges_e": {"Fe": 0.89, "Ir": -0.88, "In": 0.88}, "charges_of_unlike_sites_e": {"Ir1": -0.9, "Ir2": -0.85, "Ir3": -0.9}, "mean_basin_volumes_Å3": {"Fe": 9.4, "Ir": 19.4, "In": 13.8}}, "ground_state": {"method": "r²SCAN", "program": "our DFT code", "energy_above_hull_meV_per_atom": 72, "magnetic_order": "antiferromagnetic", "kind_of_order_is_decided_in_this_method": false}, "notes_on_the_results": {"notes": ["The remaining notes are on the crystal's structure and ground state.", "The magnetic order is undecided, since the lowest states are too close to rank with confidence."]}, "run_times": {"this_property": ["Our DFT code, r²SCAN single point with Bader charges (20 atoms, 256 k-points, spin-polarised): 36 s on 16 vCPUs (AMD EPYC)."]}}